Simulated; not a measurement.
{"formula": "Cs2Cu(SeO4)2", "space_group": "P-1", "property": "band gap", "method": {"name": "HSE06, without phonons or spin–orbit coupling", "program": "dft", "known_error": "In our tests on nine magnetic oxides of copper, HSE06's gap was always wider than the measured one, by 1.4 eV on average."}, "notes": ["Whether the gap is direct is judged in the zone of the magnetic cell, which is twice as large as the crystal's primitive cell and folds its bands.", "Excitations within a partly filled d shell can absorb light far below this gap.", "The remaining notes are on the crystal's structure and ground state.", "r²SCAN can choose the wrong magnetic order, or give one to a crystal that really has none."], "structure": {"cell": {"a": 5.004, "b": 7.951, "c": 7.781, "alpha": 73.36, "beta": 78.3, "gamma": 69.03}, "sites": [["Cs", "2i", 0.3532, 0.3278, 0.2933], ["Cu", "1a", 0, 0, 0], ["Se", "2i", 0.413, 0.2237, 0.8089], ["O", "2i", 0.206, 0.1643, 0.9996], ["O", "2i", 0.267, 0.4397, 0.7091], ["O", "2i", 0.2847, 0.7829, 0.1223], ["O", "2i", 0.467, 0.085, 0.6782]], "relaxed_in": "r²SCAN", "starting_structure": "a guess, made by putting other elements into another crystal's structure, and relaxing or resizing it with learned potentials"}, "values": {"band_gap_eV": 4.17, "gap_type": "indirect, but nearly direct", "least_direct_gap_eV": 4.19, "sizes_of_the_largest_moments_within_atomic_spheres_μB": {"Cu": 0.75}}, "ground_state": {"method": "r²SCAN", "program": "dft", "energy_above_hull_meV_per_atom": 0, "band_gap_eV": 1.86, "magnetic_order": "antiferromagnetic"}, "run_times": {"this_property": ["HSE06 single point with band energies (26 atoms, 18 k-points, bands at 7 k-points, spin-polarised): 64 s on 32 vCPUs (Intel Xeon)."]}}